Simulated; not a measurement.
{"step": "Rh(EtCp)(cod)* + H* → Rh(cod)* + EtCpH*", "covered_by": "H*, 16 in the cell, or 10.2 a nm²", "abbreviations": {"EtCpH": "1-ethylcyclopentadiene, C7H10", "EtCp": "ethylcyclopentadienyl, C7H9", "cod": "1,5-cyclooctadiene, C8H12"}, "face": "Rh(111)", "about": "Part of a network of reactions for the thermal atomic layer deposition of Rh on itself. The slab was cut from the crystal at rev-vdW-DF2's lattice (a = 3.811 Å), and is 6.6 Å thick, with its lowest 50% of atoms held. In rev-vdW-DF2's tests of this slab with Cl, CO and an adatom, a finer k-mesh than the energies' moved an energy of adsorption by up to 0.01 eV (0.6%), a wider cell (where the site was the same) by 0.04 eV (2.1%), and more held layers by 0.06 eV (3.0%), where the percentages are of those energies' mean size. The clean slab has no moment in rev-vdW-DF2, but r²SCAN+rVV10 has a magnetic state that is 3 meV an atom lower, which isn't used.", "method": "Plane-wave PAW DFT in our DFT code. rev-vdW-DF2 made the structures and vibrations, from starts that learned potentials proposed, and r²SCAN+rVV10, optB88-vdW and RPBE are single points on those structures. optB88-vdW is close kin to rev-vdW-DF2, so their agreement shows little. RPBE has no dispersion, so it binds large fragments too weakly, to the slab and to each other. A star marks what is adsorbed. Energies are electronic, with no zero-point energy unless they say so. PET-MAD ran with D3 dispersion. The slab is Rh100, with its lowest 50 atoms held, in a cell of 1.57 nm² by 27.5 Å, with a dipole correction. Its k-mesh is 2×2 shifted for structures and 3×3 for energies, which are extrapolated from a Gaussian smearing of 0.2 eV. Each energy had a search for lower electronic states. rev-vdW-DF2's also tested for a magnet, and the other methods have spin only where it found one. In a bond or a structure the slab's atoms are marked (s) and the layer's (l), and z is from the slab's highest atom under the layer alone. Atoms count as bonded within 1.22 times the sum of their covalent radii plus 0.1 Å, and hollows of different stacking aren't told apart. Wavenumbers are with the slab held still, so by the reduced mass the stretch of a bond to one of its atoms is too low, by up to about half where that atom is much the lighter. The layer is held still too, so the stretch of a heavy atom's bond to one of its light atoms can be several times too low. The layer's copies are spectators, and whatever the equation names is added to them. Every structure has that same count, which stay whole on the slab but are arranged anew, and its energy is taken against the layer alone, as its own search arranged it, which needn't be the lowest way. What is added can squeeze the spectators into the rest of a small cell, which can cost more than on a wide face at this coverage. Only a metal atom that is added, bare or in a complex, may bond to spectators, and not if one of its ligands is their like. Any other bond to one counts as another species, and so as another step. Whether such a layer would form, or last at a process's temperature, isn't tested here. Each reactant and product is at its lowest found, in a cell of its own with the whole layer. But Rh(EtCp)(cod)* was sought by landing the free molecule, so a lower form may lie behind a barrier. A path may pass through such a form, and the values still count from the given one.", "the_layer_alone_in_rev-vdW-DF2": {"copies_by_their_bonds": {"H to 3 Rh": 16}}, "search": "The learned potential PET-MAD began 64 scans, tried tops in 96 further arrangements of the spectators, and refined the lowest. DFT tried 3 of its lowest paths, and a lower one may exist. Moves between sites, of the spectators too, are taken to be faster than the step.", "known_errors": ["Against 15 barriers of small molecules on Ru, Rh, Ir and NiAl, derived from measurements (three are those of functionals that match molecular beams, one of them RPBE), the mean absolute error was 0.41 eV (46% of the mean size) in rev-vdW-DF2, 0.50 (55%) in r²SCAN+rVV10, 0.35 (39%) in optB88-vdW and 0.16 (18%) in RPBE. On average rev-vdW-DF2 put the 7 from the gas 0.56 eV (77%) too low, the 5 splittings on the surface 0.29 eV (31%) too low and the 3 recombinations 0.28 eV (22%) too high. In rev-vdW-DF2, 29 differences between them of over 0.2 eV (0.87 on average) were 58% off, and 86% had the right sign. So rev-vdW-DF2 missed our pass mark (0.2 eV and 25%, with differences under 50% off and 85% right in sign). RPBE met it. Trends between faces are barely tested. No measured case had a halogen, a precursor or a large ligand, or was on Mo or a silicide.", "In all 26 whole reactions that were checked against tabulated enthalpies (of metal halides, carbonyls and RuO₄), all four methods put the way from the gaseous precursor to the film too far uphill, by a mean 1.6 to 1.9 eV a molecule (47% to 57% of the mean size). Their spread doesn't show this error, and how it's shared among the steps is unknown.", "That check is of clean faces. Among spectators only two values were checked, water's binding among O on Ru and CO's barrier to burning among O on Rh (with 0.44 of a layer, against the measured 0.5), and the mean absolute error was 0.18 eV (20% of the mean size) in rev-vdW-DF2, 0.33 (37%) in r²SCAN+rVV10, 0.18 (21%) in optB88-vdW and 0.27 (30%) in RPBE. These are too few for a pass.", "A lower arrangement may exist. A fragment that is no step's reactant has seldom had such a start.", "It found one for 1 of the 2 that had none.", "In 14 random cases with no spin in the narrower cells, VASP's r²SCAN+rVV10 gave the saddles' heights over their two ends within 0.008 eV of this program's on average (1.0% of their mean size), and 0.04 eV at worst."], "outcome": "On the lowest proposed path DFT couldn't converge this step's saddle, so the barrier is only an estimate, which may be too high or too low. The top is no stationary point: DFT relaxed it with its reacting coordinates held where PET-MAD's path was highest, and with springs on any other bond within the adsorbate that was about to part. Its distances from the slab were held too, as a first relaxation slid away from that point or was otherwise unsound. ", "in_rev-vdW-DF2": {"apart": {"Rh(EtCp)(cod)*": "C to 1 Rh (×2)", "H*": "H to 3 Rh"}, "at_the_top": {"bonds_to_the_slab_Å": {"C9–Rh(s)": [2.2], "C10–Rh(s)": [2.15], "C12–Rh(s)": [2.13], "C14–Rh(s)": [2.17], "C16–Rh(s)": [2.25], "H38–Rh(s)": [1.69, 1.69, 1.69]}, "own_bonds_Å": {"C2–C6": 1.53, "C6–C9": 1.52, "C9–C10": 1.45, "C10–C12": 1.48, "Rh1–C14": 2.43, "C12–C14": 1.48, "Rh1–C16": 2.46, "C9–C16": 1.49, "C14–C16": 1.47, "Rh1–C18": 2.09, "Rh1–C20": 2.08, "C18–C20": 1.42, "C20–C22": 1.51, "C22–C25": 1.54, "Rh1–C28": 2.11, "C25–C28": 1.52, "Rh1–C30": 2.11, "C28–C30": 1.42, "C30–C32": 1.51, "C18–C35": 1.52, "C32–C35": 1.54}, "bader_charge_e": 0.02, "bader_charges_e": {"Rh1": 0.44, "C2": 0.02, "C6": 0.05, "C9": -0.09, "C10": -0.11, "C12": -0.14, "C14": -0.15, "C16": -0.17, "C18": -0.08, "C20": -0.07, "C22": 0.05, "C25": 0.05, "C28": -0.07, "C30": -0.07, "C32": 0.05, "C35": 0.05}, "work_function_eV": {"the_layer_alone": 5.46, "with_it": 3.7}, "to_the_nearest_spectators_Å": ["H8–H(l) 2.59", "H5–H(l) 2.81", "H38–H(l) 2.99"]}}, "notes": ["Some of the clean face's values are from a cell of another width.", "The clean face's top is no saddle."], "run_times": ["a search for a fragment's layers with the learned potential PET-MAD (137 atoms): 1,607 s on 16 vCPUs (AMD EPYC).", "anneals by molecular dynamics, and relaxations with a learned potential, and not DFT (116 atoms): 69 s on one shared H100.", "relaxations with a learned potential, and not DFT (116 atoms): 1 s on one shared H100.", "rev-vdW-DF2 relaxation of a slab in our DFT code, 4 runs (116 atoms): 57 to 90 s each on 16 vCPUs (AMD EPYC).", "rev-vdW-DF2 single point on a slab in our DFT code, with a search for lower electronic states, 4 runs (116 to 154 atoms): 74 to 1,587 s each on 16 vCPUs (AMD EPYC, Intel Xeon).", "a search for a fragment's poses with the learned potential PET-MAD (137 atoms): 1,999 s on 16 vCPUs (Intel Xeon).", "a search for a step's saddles with the learned potential PET-MAD, 2 runs (138 to 154 atoms): 6,048 to 11,056 s each on 16 vCPUs (AMD EPYC, Intel Xeon).", "a search for a fragment's poses among spectators with the learned potential PET-MAD (153 atoms): 858 s on 16 vCPUs (Intel Xeon).", "rev-vdW-DF2 search for a saddle and its ends in our DFT code, with the learned potential PET-MAD choosing the steps (154 atoms): 10,427 s on 16 vCPUs (AMD EPYC).", "r²SCAN+rVV10 single point on a slab in our DFT code, with a search for lower electronic states, 2 runs (116 to 154 atoms): 533 to 638 s each on 16 vCPUs (AMD EPYC).", "optB88-vdW single point on a slab in our DFT code, with a search for lower electronic states, 2 runs (116 to 154 atoms): 119 to 346 s each on 16 vCPUs (AMD EPYC, Intel Xeon).", "RPBE single point on a slab in our DFT code, with a search for lower electronic states, 2 runs (116 to 154 atoms): 121 to 151 s each on 16 vCPUs (AMD EPYC, Intel Xeon).", "rev-vdW-DF2 relaxation of a held top in our DFT code, with the learned potential PET-MAD choosing the steps (154 atoms): 492 s on 16 vCPUs (Intel Xeon).", "rev-vdW-DF2 force constants of an adsorbate by finite differences in our DFT code, 7 runs (154 atoms): 1,225 to 2,738 s each on 16 vCPUs (AMD EPYC, Intel Xeon)."]}